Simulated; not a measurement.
{"formula": "Mg48Si34O85(OH)62", "space_group": "Pm", "property": "the elastic constants, and the bulk, shear and Young's moduli, in a hybrid", "method": {"name": "small strains in a hybrid, starting from the crystal as relaxed in r²SCAN0", "program": "dft", "run_in": "r²SCAN0", "in_general": "The crystal is strained slightly along each independent direction, in the hybrid that relaxed it and its own magnetic order. Each cell's atoms are relaxed on a coarse k-mesh, and r²SCAN's change of stress on a fine one corrects for that, except in a magnetic or correlated insulator, or where a strain nearly closes r²SCAN's gap. The moduli are Hill's means at 0 K. The DFT code relaxes the crystal and each strained cell's atoms, and gives the stresses. Our own scripts combine them and fit the constants."}, "structure": {"cell": {"a": 7.248, "b": 9.187, "c": 43.17, "beta": 91.34}, "sites": [["Mg", "1a", 0, 0, 0], ["Mg", "1a", -0.0033, 0, 0.2498], ["Mg", "1a", 0.0215, 0, 0.1247], ["Mg", "1a", 0.8286, 0, 0.6263], ["Mg", "1a", 0.8348, 0, 0.5017], ["Mg", "1a", 0.8611, 0, 0.7506], ["Mg", "1a", 0.9038, 0, 0.3765], ["Mg", "1a", 0.9341, 0, 0.8752], ["Mg", "1b", 0.0168, 0.5, 0.0623], ["Mg", "1b", 0.0154, 0.5, 0.1871], ["Mg", "1b", 0.8268, 0.5, 0.5641], ["Mg", "1b", 0.8393, 0.5, 0.6885], ["Mg", "1b", 0.8545, 0.5, 0.4391], ["Mg", "1b", 0.8929, 0.5, 0.813], ["Mg", "1b", 0.9482, 0.5, 0.3124], ["Mg", "1b", 0.9727, 0.5, 0.9375], ["Mg", "2c", -0.0116, 0.3341, 0.25], ["Mg", "2c", 0.0024, 0.3343, 1.0003], ["Mg", "2c", 0.0163, 0.1658, 0.0627], ["Mg", "2c", 0.0119, 0.1659, 0.1875], ["Mg", "2c", 0.0196, 0.3341, 0.125], ["Mg", "2c", 0.8294, 0.3341, 0.626], ["Mg", "2c", 0.829, 0.1659, 0.5637], ["Mg", "2c", 0.8391, 0.1658, 0.6882], ["Mg", "2c", 0.8384, 0.3341, 0.5014], ["Mg", "2c", 0.8581, 0.3343, 0.7503], ["Mg", "2c", 0.8629, 0.1659, 0.4389], ["Mg", "2c", 0.8942, 0.1665, 0.8124], ["Mg", "2c", 0.8974, 0.3341, 0.376], ["Mg", "2c", 0.9344, 0.3352, 0.8752], ["Mg", "2c", 0.9546, 0.166, 0.313], ["Mg", "2c", 0.9712, 0.1664, 0.9381], ["H", "1a", 0.1137, 0, 0.5456], ["H", "1a", 0.1187, 0, 0.6674], ["H", "1a", 0.1576, 0, 0.4242], ["H", "1a", 0.165, 0, 0.7895], ["H", "1a", 0.2202, 0, 0.9147], ["H", "1a", 0.2353, 0, 0.2946], ["H", "1a", 0.2752, 0, 0.0395], ["H", "1a", 0.2803, 0, 0.1665], ["H", "1a", 0.564, 0, 0.5855], ["H", "1a", 0.5825, 0, 0.7117], ["H", "1a", 0.5886, 0, 0.4576], ["H", "1a", 0.6465, 0, 0.8359], ["H", "1a", 0.6717, 0, 0.3318], ["H", "1a", 0.699, 0, 0.9605], ["H", "1a", 0.7248, 0, 0.2043], ["H", "1a", 0.7351, 0, 0.0826], ["H", "1b", 0.1117, 0.5, 0.6065], ["H", "1b", 0.1258, 0.5, 0.4847], ["H", "1b", 0.1346, 0.5, 0.7283], ["H", "1b", 0.1985, 0.5, 0.853], ["H", "1b", 0.1804, 0.5, 0.3572], ["H", "1b", 0.2561, 0.5, 0.9762], ["H", "1b", 0.2624, 0.5, 0.2312], ["H", "1b", 0.2834, 0.5, 0.1029], ["H", "1b", 0.5683, 0.5, 0.6486], ["H", "1b", 0.5693, 0.5, 0.5221], ["H", "1b", 0.6065, 0.5, 0.7748], ["H", "1b", 0.6164, 0.5, 0.3943], ["H", "1b", 0.6696, 0.5, 0.8971], ["H", "1b", 0.694, 0.5, 0.2648], ["H", "1b", 0.7245, 0.5, 0.0216], ["H", "1b", 0.7355, 0.5, 0.1435], ["H", "2c", 0.2221, 0.3266, 0.9148], ["H", "2c", 0.2237, 0.3286, 0.295], ["H", "2c", 0.2559, 0.1708, 0.9783], ["H", "2c", 0.2763, 0.3268, 0.0418], ["H", "2c", 0.2626, 0.1778, 0.2306], ["H", "2c", 0.2796, 0.3243, 0.1674], ["H", "2c", 0.2835, 0.1745, 0.1047], ["H", "2c", 0.5702, 0.1759, 0.5213], ["H", "2c", 0.5641, 0.3252, 0.5839], ["H", "2c", 0.5679, 0.1737, 0.6465], ["H", "2c", 0.5811, 0.3274, 0.7092], ["H", "2c", 0.5885, 0.3221, 0.4583], ["H", "2c", 0.6067, 0.1702, 0.7727], ["H", "2c", 0.6282, 0.1714, 0.3939], ["H", "2c", 0.6452, 0.3267, 0.8362], ["Si", "2c", 0.208, 0.1657, 0.6069], ["Si", "2c", 0.2099, 0.3344, 0.5466], ["Si", "2c", 0.2149, 0.3343, 0.6672], ["Si", "2c", 0.2217, 0.1652, 0.4865], ["Si", "2c", 0.231, 0.1655, 0.7274], ["Si", "2c", 0.2445, 0.3359, 0.4269], ["Si", "2c", 0.2565, 0.3354, 0.7872], ["Si", "2c", 0.3009, 0.1646, 0.8467], ["Si", "2c", 0.2924, 0.1661, 0.3675], ["Si", "2c", 0.5664, 0.1647, 0.903], ["Si", "2c", 0.5596, 0.3339, 0.3216], ["Si", "2c", 0.6067, 0.3354, 0.9625], ["Si", "2c", 0.6069, 0.1641, 0.2623], ["Si", "2c", 0.6278, 0.1654, 0.0223], ["Si", "2c", 0.6288, 0.3349, 0.2026], ["Si", "2c", 0.6387, 0.3345, 0.0824], ["Si", "2c", 0.6392, 0.1654, 0.1426], ["O", "1a", -0.0173, 0, 0.5442], ["O", "1a", -0.0124, 0, 0.6673], ["O", "1a", 0.0275, 0, 0.4208], ["O", "1a", 0.0341, 0, 0.7905], ["O", "1a", 0.0885, 0, 0.9147], ["O", "1a", 0.1039, 0, 0.295], ["O", "1a", 0.1442, 0, 0.041], ["O", "1a", 0.1491, 0, 0.1674], ["O", "1a", 0.2894, 0, 0.6051], ["O", "1a", 0.3042, 0, 0.485], ["O", "1a", 0.3111, 0, 0.7247], ["O", "1a", 0.3679, 0, 0.8386], ["O", "1a", 0.365, 0, 0.3691], ["O", "1a", 0.4987, 0, 0.911], ["O", "1a", 0.5231, 0, 0.2629], ["O", "1a", 0.5573, 0, 0.1444], ["O", "1a", 0.5474, 0, 0.0251], ["O", "1a", 0.695, 0, 0.5843], ["O", "1a", 0.7134, 0, 0.7101], ["O", "1a", 0.7199, 0, 0.4577], ["O", "1a", 0.7782, 0, 0.8359], ["O", "1a", 0.803, 0, 0.3314], ["O", "1a", 0.83, 0, 0.9598], ["O", "1a", 0.8557, 0, 0.2064], ["O", "1a", 0.8663, 0, 0.0831], ["O", "1b", -0.005, 0.5, 0.4826], ["O", "1b", 0.0035, 0.5, 0.7288], ["O", "1b", 0.0673, 0.5, 0.8523], ["O", "1b", 0.0491, 0.5, 0.3576], ["O", "1b", 0.1251, 0.5, 0.9778], ["O", "1b", 0.131, 0.5, 0.2311], ["O", "1b", 0.1524, 0.5, 0.1042], ["O", "1b", 0.2918, 0.5, 0.5449], ["O", "1b", 0.2958, 0.5, 0.6652], ["O", "1b", 0.3351, 0.5, 0.7829], ["O", "1b", 0.3283, 0.5, 0.4261], ["O", "1b", 0.4873, 0.5, 0.3199], ["O", "1b", 0.5279, 0.5, 0.9669], ["O", "1b", 0.5463, 0.5, 0.2041], ["O", "1b", 0.5575, 0.5, 0.0846], ["O", "1b", 0.6993, 0.5, 0.6472], ["O", "1b", 0.7005, 0.5, 0.5213], ["O", "1b", 0.7375, 0.5, 0.7731], ["O", "1b", 0.7478, 0.5, 0.3939], ["O", "1b", 0.8007, 0.5, 0.8981], ["O", "1b", 0.8242, 0.5, 0.2682], ["O", "1b", 0.8556, 0.5, 0.0216], ["O", "1b", 0.8666, 0.5, 0.1447], ["O", "1b", 0.9805, 0.5, 0.6058], ["O", "2c", -0.0108, 0.1661, 0.606], ["O", "2c", -0.0088, 0.3341, 0.5446], ["O", "2c", -0.0038, 0.3337, 0.6674], ["O", "2c", 0.0034, 0.1654, 0.4832], ["O", "2c", 0.0125, 0.1665, 0.7288], ["O", "2c", 0.027, 0.3359, 0.4216], ["O", "2c", 0.0388, 0.3336, 0.79], ["O", "2c", 0.0774, 0.1722, 0.3587], ["O", "2c", 0.0854, 0.1675, 0.8532], ["O", "2c", 0.0908, 0.3315, 0.9151], ["O", "2c", 0.0925, 0.3332, 0.2946], ["O", "2c", 0.1245, 0.1667, 0.9781], ["O", "2c", 0.1317, 0.1689, 0.2309], ["O", "2c", 0.1449, 0.3325, 0.0414], ["O", "2c", 0.1484, 0.3319, 0.1675], ["O", "2c", 0.1522, 0.1678, 0.1044], ["O", "2c", 0.2903, 0.2588, 0.5782], ["O", "2c", 0.2931, 0.242, 0.6381], ["O", "2c", 0.2966, 0.2398, 0.5186], ["O", "2c", 0.3048, 0.2583, 0.6981], ["O", "2c", 0.3125, 0.2615, 0.4593], ["O", "2c", 0.326, 0.2395, 0.7581], ["O", "2c", 0.3563, 0.2669, 0.8178], ["O", "2c", 0.3423, 0.2396, 0.4007], ["O", "2c", 0.4348, 0.2221, 0.8747], ["O", "2c", 0.4262, 0.2505, 0.3447], ["O", "2c", 0.5088, 0.2675, 0.9317], ["O", "2c", 0.509, 0.2596, 0.2885], ["O", "2c", 0.5351, 0.2385, 0.9914], ["O", "2c", 0.5384, 0.2388, 0.2299], ["O", "2c", 0.5516, 0.2595, 0.0513], ["O", "2c", 0.5531, 0.2603, 0.1706], ["O", "2c", 0.5576, 0.2405, 0.1111], ["O", "2c", 0.6954, 0.3322, 0.5841], ["O", "2c", 0.6992, 0.1675, 0.6469], ["O", "2c", 0.7013, 0.1681, 0.5212], ["O", "2c", 0.7124, 0.3326, 0.7097], ["O", "2c", 0.7194, 0.3311, 0.4579], ["O", "2c", 0.738, 0.1665, 0.7728], ["O", "2c", 0.7594, 0.1667, 0.3943], ["O", "2c", 0.7763, 0.3316, 0.8356], ["O", "2c", 0.7825, 0.1675, 0.8971], ["O", "2c", 0.7748, 0.3278, 0.3303], ["O", "2c", 0.8248, 0.3336, 0.9603], ["O", "2c", 0.8244, 0.1641, 0.2674], ["O", "2c", 0.8464, 0.1663, 0.0215], ["O", "2c", 0.8472, 0.3346, 0.2058], ["O", "2c", 0.8579, 0.1659, 0.1444], ["O", "2c", 0.8575, 0.3338, 0.0829]], "relaxed_in": "r²SCAN0", "starting_structure": "a measured one from the Crystallography Open Database"}, "values": {"bulk_modulus_in_GPa": null, "shear_modulus_in_GPa": null, "Young's_modulus_in_GPa": null}, "notes_on_the_results": {"notes": ["There are no elastic constants in r²SCAN0. The strained cells are first relaxed in r²SCAN, from r²SCAN0's structure. There a strain of about 1% moves atoms by up to 0.51 Å, too far for the stresses to be taken as linear in it. So in that functional, and at that lattice, the crystal is very soft along that motion, or unstable. Atoms of the site O75 move furthest, one of them roughly along [120], under the strain ε₂ = −1%, ε₄ = +1.5% (x along a and y in the plane of a and b)."]}, "run_times": {"this_calculation": ["r²SCAN relaxation in a fixed cell for the elastic constants, 9 runs (291 atoms, 12 k-points): from 14 min (9 steps) to 24 min (8 steps) on 16 vCPUs, summing to 2.9 h."]}}